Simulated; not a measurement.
{"formula": "CoAs2", "space_group": "P2_1/c", "property": "point defect", "of": {"defect": "C on As's site", "site": ["As", "4e", 0.1571, 0.1344, 0.8259]}, "method": {"name": "r²SCAN supercell at one k-point, searched from several starting structures in PBEsol, corrected for its size, and set against HSE06's band edges", "program": "VASP 6.6.1, with our DFT code for the band edges and the permittivity, and pydefect 0.10.1 for the correction", "known_error": "Twenty-four acceptors' levels were 0.26 eV from measured ones on average, and mostly too deep; formation energies were 0.5 eV off for Schottky and Frenkel pairs, nearly all in halides, and a like calculation of neutral oxygen vacancies was 0.8 eV off."}, "notes": ["Aligned by the mean electrostatic potential, HSE06's valence-band top lies 0.24 eV below r²SCAN's, and its conduction-band bottom 0.18 eV below r²SCAN's, whose gap is 0.22 eV with the supercell's settings. Unless it is said below, a deep level stays put while those edges move, so its depth changes by that edge's shift.", "This method can miss carriers that trap themselves on low-spin Co in its oxides, so it may miss one on Co here, and a shallow level may in truth be deep.", "Only the nearest neighbours are listed, so longer bonds may be left out. HSE06 may make the gap of a non-magnetic compound of Co far too wide, as it does pyrite's by over 1 eV, so levels may lie nearer one edge or both than is given. The edges' error also passes into the formation energies of charged states, and of those with a shallow or localised carrier."], "caution": "The crystal's structure or ground state is in some doubt; see the notes after the results.", "values": {"host_band_gap_eV": 0.28, "stable_charges": [0, -1], "transition_levels": [{"charges": "0/-1", "above_valence_band_eV": 0.01, "below_conduction_band_eV": 0.27, "kind": "shallow acceptor"}], "formation_energy_with_fermi_level_at_valence_band_top_eV": {"0": 3.59, "-1": 3.6}, "formation_energy_with_fermi_level_in_mid_gap_eV": 3.46, "growth_for_these_energies": {"favours_the_defect": "most", "chemical_potentials_from_elements_at_0_K_eV": {"C": 0.0, "As": -0.42}, "in_equilibrium_with": ["elemental C", "elemental Co"]}}, "structure": {"cell": {"a": 5.886, "b": 5.847, "c": 5.937, "beta": 115.78}, "sites": [["Co", "4e", 0.2286, 0.0012, 0.2157], ["As", "4e", 0.1571, 0.1344, 0.8259], ["As", "4e", 0.3459, 0.6324, 0.1335]], "relaxed_in": "r²SCAN", "starting_structure": "a measured one from the Crystallography Open Database"}, "ground_state": {"method": "r²SCAN", "program": "our DFT code", "energy_above_hull_meV_per_atom": 0, "magnetic_order": "none"}, "notes_on_the_results": {"notes": ["Charges from +1 to −1 were calculated, in a supercell of 72 atoms whose images lie 10.7 Å apart. There, at one mean-value k-point, away from Γ, VASP relaxed seven defect structures with PBEsol, and then, with r²SCAN, the best at each charge that the defect held. A relaxation stops, often at its first step in the second functional, once it is predicted to gain under 4 meV more in the first or 8 meV in the second, and that gain is counted. One that runs out of steps may have up to 50 meV left. The size correction (after Kumagai and Oba) uses a static permittivity of 32 to 39 by axis, from our DFT code's perturbation theory with r²SCAN. That functional gives this crystal a direct gap of only 0.30 eV, so the permittivity is a rough one, from a coarse k-mesh that avoids the points of high symmetry. Of two sites it is on the one that is lowest at a charge of −1, by 0.64 eV in PBEsol. Its other charges were started only there, and on another site its levels may differ.", "The level (0/−1) is shallow: no deeper state of its hole was found by a search that began in PBEsol, and a hydrogen-like model with a calculated band mass of 0.47 free-electron masses binds it by under 0.01 eV.", "At a charge of −1, it has 3 Co at 2.02 to 2.15 Å and 1 As at 2.15 Å, where As had 3 Co at 2.31 Å and 1 As at 2.47 Å.", "The remaining notes are on the crystal's structure and ground state.", "In r²SCAN, a gap as narrow as this crystal's is often half the real one, or less."]}, "run_times": {"this_property": ["Our DFT code, r²SCAN single point (12 atoms, 48 k-points): 10 s on 4 vCPUs (AMD EPYC).", "Our DFT code, HSE06 single point with band energies, 2 runs (12 atoms, 96 k-points): 3.5 min (bands at 5 k-points) and 4.3 min (bands at 7 k-points) on 16 vCPUs (AMD EPYC).", "Our DFT code, r²SCAN single point with band energies (12 atoms, 5×5×5 k-mesh, bands at 4 k-points): 11 s on 4 vCPUs (AMD EPYC).", "Our DFT code, r²SCAN DFPT permittivity and Born charges with their ground state (12 atoms, 48 k-points): 5.2 min on 16 vCPUs (AMD EPYC).", "Our DFT code, r²SCAN DFPT Γ-point phonons with their ground state (12 atoms, 48 k-points): 21 min on 16 vCPUs (AMD EPYC).", "pydefect, finite-size charge corrections, 6 runs: 2 s each on 4 vCPUs (Intel Xeon), summing to 12 s.", "Its runs, timed or not, include those on the perfect crystal, and any on an element, but not those behind its hull of competing phases."]}}